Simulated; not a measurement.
{"formula": "K2SrFeO4", "space_group": "I-4", "property": "orbital make-up of the electronic states", "method": {"name": "r²SCAN+U (U = 2.5 eV on Fe), with Löwdin's projections of the states", "program": "our DFT code", "known_error": "In our tests on eleven compounds of Cr to Ni, VASP's U, which acts on other orbitals than our DFT code's, gave the d states 1 to 9 points more of the valence edge, in one made the lowest empty state another band's, and moved the d states' centre up by up to 0.4 eV and the anion's p down by up to 0.6 in the five where those were compared, while another choice of orbitals often changes a share by 10 to 60% of itself."}, "notes": ["Our DFT code projects the states on free atoms' orbitals, made orthogonal by Löwdin's method, and our own script averages over energy, so counts and shares are approximate.", "A shell's centre is the mean energy of the middle 80% of its filled states, over all its element's atoms, and its marks are the means around their 10% and 90% points. Its count includes its share of the bonds, so a formally empty shell has one too.", "What a shell has below the lowest energy that is counted, as in the 2s bands of N, O and F, is left out, so its count can be short.", "Energies are from the valence-band top, and states are counted down to −12 eV, or −17 for K 3p. A shell may have gaps between its marks, so its centre is a mean and needn't be a level. Weight in a distant band can pull a mark far out, and the centre too.", "The U lowers the filled states of the shell that it acts on and raises the empty ones, so these figures depend on its size.", "The shares of the highest filled and the lowest empty state are means over any states that are degenerate with them. Those within 0.3 eV can differ, since a flatter band nearby can outweigh that state.", "The rest of the states lies in shells that aren't named, such as most elements' outer s, or in no orbital, as between the atoms. Most metals' empty p shells aren't projected on, so their neighbours' counts and shares take in part of that weight.", "The empty d shell of Sr is projected on for the shares, and not for the counts.", "The d shell of Sr is wide enough to take in part of the neighbours' states, so its weight in the filled states can be too high.", "The remaining notes are on the crystal's structure and ground state.", "In our tests on oxides, the gap in r²SCAN with a U missed measured ones by 0.5 eV on average, and was about as often too wide as too narrow.", "r²SCAN+U can choose the wrong magnetic order, or give one to a crystal that really has none."], "caution": "The crystal's structure or ground state is in some doubt; see the notes after the results.", "structure": {"cell": {"a": 6.104, "c": 7.405}, "sites": [["K", "2a", 0, 0, 0], ["K", "2c", 0, 0.5, 0.25], ["Sr", "2b", 0, 0, 0.5], ["Fe", "2d", 0, 0.5, 0.75], ["O", "8g", 0.1774, 0.2909, 0.6603]], "relaxed_in": "r²SCAN+U (U = 2.5 eV on Fe)", "starting_structure": "a calculated one from the Alexandria database"}, "values": {"filled_shells": {"K 3p": {"electrons_per_atom": 6.0, "centre_eV": -12.33, "lower_mark_eV": -12.9, "upper_mark_eV": -11.8}, "Fe 3d": {"electrons_per_atom": 5.7, "centre_eV": -4.55, "lower_mark_eV": -5.8, "upper_mark_eV": -1.1}, "O 2p": {"electrons_per_atom": 5.2, "centre_eV": -1.55, "lower_mark_eV": -3.4, "upper_mark_eV": -0.2}}, "shares_within_0.3_eV_of_the_valence_band_top_percent": {"O 2p": 84, "Fe 3d": 10, "Sr 4d": 2, "the rest": 4}, "shares_within_0.3_eV_of_the_conduction_band_bottom_percent": {"O 2p": 58, "Fe 3d": 32, "Sr 4d": 3, "the rest": 7}, "shares_of_the_highest_filled_state_percent": {"O 2p": 81, "Fe 3d": 15, "Sr 4d": 1, "the rest": 3}, "shares_of_the_lowest_empty_state_percent": {"O 2p": 53, "Fe 3d": 33, "Sr 4d": 4, "the rest": 10}}, "ground_state": {"method": "r²SCAN+U", "program": "our DFT code", "energy_above_hull_meV_per_atom": 66, "magnetic_order": "antiferromagnetic"}, "notes_on_the_results": {"notes": ["The highest energy at which K 3p holds most of the states is −11.75 eV, and the next band begins 5.80 eV above that.", "The remaining notes are on the crystal's structure and ground state.", "The electrons with a U may settle in several states, and this is the lowest that a search found in this cell."]}, "run_times": {"this_property": ["Our DFT code, r²SCAN+U single point with density of states, 2 runs (32 atoms, 4×4×4 k-mesh, 8×8×8 k-mesh for the density of states, spin-polarised): 5.0 to 5.2 min each on 16 vCPUs (Intel Xeon).", "Of these, the runs added for the analysis of the shells (methods run: r²SCAN+U) used 81 vCPU-minutes.", "Of these, the runs added for the analysis of the band edges (methods run: r²SCAN+U) used 83 vCPU-minutes.", "A calculation may also rest on runs that weren't added for it."]}}